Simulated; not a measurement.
{"formula": "Sr2ZnBiAs", "space_group": "Cmc2_1", "property": "band gap", "method": {"name": "HSE06, without phonons or spin–orbit coupling, but for the values that name the coupling", "program": "dft", "known_error": "In our tests on 56 compounds of Tl, Pb or Bi, HSE06 without spin–orbit coupling missed the measured gap by 0.5 eV on average, and was usually too wide."}, "notes": ["HSE06's band edges were sought on its k-mesh, at points where the ground state's bands lie at or near their edges, and where its own levels pointed to a narrower gap. So a place that symmetry doesn't fix is usually taken from those bands, and is only rough.", "The change that spin–orbit coupling makes to the gap is from HSE06 made self-consistent with it.", "The gap with the coupling is the one to compare with measurement.", "In our tests on 16 gaps under 4 eV, HSE06 with the coupling was 0.2 eV narrower than measured on average, and it can be 1 eV narrower in an ionic crystal.", "Coordinates of k are in the reciprocal axes of the conventional cell.", "The remaining notes are on the crystal's structure and ground state.", "The ground state's two gaps alone don't show whether spin–orbit coupling has inverted the bands."], "caution": "Some of these results are doubtful; see the notes after them.", "values": {"band_gap_eV": 0.58, "gap_type": "indirect", "valence_top_at": "Γ", "conduction_bottom_at": "near k = (0.47, 0.03, 0)", "least_direct_gap_eV": 0.86, "least_direct_gap_at": "Γ", "band_gap_with_spin_orbit_eV": 0.33, "least_direct_gap_with_spin_orbit_eV": 0.62}, "structure": {"cell": {"a": 4.458, "b": 18.652, "c": 7.344}, "sites": [["Sr", "4a", 0, 0.0098, 0], ["Sr", "4a", 0, 0.1928, 0.246], ["Zn", "4a", 0, 0.3733, 0.07], ["Bi", "4a", 0, 0.166, 0.7514], ["As", "4a", 0, 0.4284, 0.7709]], "relaxed_in": "r²SCAN+rVV10", "starting_structure": "a calculated one from the Open Quantum Materials Database"}, "ground_state": {"method": "r²SCAN+rVV10", "program": "dft", "energy_above_hull_meV_per_atom": 3, "band_gap_eV": 0.33, "band_gap_with_spin_orbit_eV": 0.12, "magnetic_order": "none"}, "notes_on_the_results": {"notes": ["In so narrow a gap the coupling may have inverted the bands, which this calculation doesn't check.", "The remaining notes are on the crystal's structure and ground state.", "The crystal's relaxation moved far from the starting structure."]}, "run_times": {"this_property": ["HSE06 single point with band energies, 2 runs (10 atoms, bands at 2 k-points): 34 s (36 k-points) and 44 s (48 k-points) on 16 vCPUs (AMD EPYC).", "HSE06+SOC single point with band energies, 3 runs (10 atoms, 36 k-points): from 2.6 min (bands at 2 k-points) to 7.1 min (bands at 14 k-points) on 32 vCPUs (AMD EPYC), summing to 17 min.", "Together these used 9.2 vCPU-hours."]}}